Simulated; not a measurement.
{"formula": "Ga2TiF8", "space_group": "C2/m", "property": "point defect", "of": {"defect": "Ga vacancy"}, "method": {"name": "r²SCAN supercell at one k-point, searched from several starting structures in PBEsol, corrected for its size, and set against HSE06's band edges", "program": "VASP 6.6.1, with our DFT code for the band edges and the permittivity, and pydefect 0.10.1 for the correction"}, "notes": ["Charges from +3 to −1 were calculated, in a supercell of 66 atoms whose images lie 9.6 Å apart. There, at one mean-value k-point, away from Γ, VASP relaxed 15 defect structures with PBEsol, and then, with r²SCAN, the best at each charge that the defect held. A relaxation stops, often at its first step in the second functional, once it is predicted to gain under 4 meV more in the first or 8 meV in the second, and that gain is counted. One that runs out of steps may have up to 50 meV left. The size correction (after Kumagai and Oba) uses a static permittivity of 5 to 22 by axis.", "Only the nearest neighbours are listed, so longer bonds may be left out.", "The remaining notes are on the crystal's structure and ground state.", "The gap of a halide in r²SCAN is typically 25 to 35% too narrow, by our tests."], "caution": "Some of these results are doubtful; see the notes after them.", "structure": {"cell": {"a": 8.352, "b": 6.84, "c": 5.113, "beta": 92.48}, "sites": [["Ga", "4i", 0.4449, 0, 0.7793], ["Ti", "2a", 0, 0, 0], ["F", "4i", 0.2053, 0, 0.8651], ["F", "4i", 0.3608, 0, 0.4357], ["F", "8j", 0.0646, 0.1972, 0.2375]], "relaxed_in": "r²SCAN", "starting_structure": "a calculated one from the Alexandria database"}, "values": {"stable_charges": null, "transition_levels": null, "formation_energy_with_fermi_level_at_valence_band_top_eV": null, "formation_energy_with_fermi_level_in_mid_gap_eV": null}, "ground_state": {"method": "r²SCAN", "program": "our DFT code", "energy_above_hull_meV_per_atom": 58, "magnetic_order": "none"}, "notes_on_the_results": {"notes": ["The band edges are HSE06's, by our DFT code, 3.2 eV apart. Aligned by the mean electrostatic potential, HSE06's valence-band top lies 0.41 eV below r²SCAN's, and its conduction-band bottom 0.57 eV above r²SCAN's, whose gap is 2.22 eV with the supercell's settings. Unless it is said below, a deep level stays put while those edges move, so its depth changes by that edge's shift.", "The defect's levels aren't settled, since at a charge of +1 and −1 a run didn't finish or didn't settle, and at a charge of +3 the whole cell rearranged.", "The study goes on without counting those runs of the defect, so none of the numbers below is settled. That leaves no calculated state at a charge of +3, though one there may be stable. It may lie far lower, so any formation energy below may be far too high, and any charge beyond those that were calculated is a guess. As the Fermi level rises through the gap, the defect's charge goes from +2 to +1, then 0. (+2/+1) lies 0.86 eV above the valence-band top and 2.34 eV below the conduction-band bottom. (+1/0) lies 1.44 eV above the valence-band top and 1.77 eV below the conduction-band bottom: its electron traps itself on a single Ti (one with 6 F neighbours). That comes from the closed shell's own orbital, counted from the band edge, which avoids the self-interaction that spreads such a carrier. This level moves with that edge, so HSE06's shift is no part of its depth.", "At a charge of +1, one F atom nearby moves 1.7 Å away from the site, and then has 2 Ga at 1.87 to 1.90 Å. At a charge of +2, with one unpaired electron and 55% of the atoms' spin on two Ga, one F atom nearby moves 1.7 Å away from the site, and then has 2 Ga at 1.86 to 1.90 Å. At a charge of 0 the defect has the trapped electron. 90% of its orbital is on one Ti. The Ti's 6 bonds to F, of 1.84 to 1.93 Å, lengthen by between 0.02 and 0.11 Å.", "Formation energy, not settled: 0.97 eV with the Fermi level in mid-gap (−1.33 eV at the valence-band top and 0.97 eV at the conduction-band bottom), under the conditions of growth that favour the defect most, with a chemical potential, counted from the element at 0 K, of 0.00 eV for Ga, in equilibrium with elemental Ga. Where the energy is below zero, the defect would form until it had moved the Fermi level. These energies put the crystal 58 meV per atom above its competing phases of other formulas, so it is taken as level with them, which narrows the chemical potentials' range or fixes them.", "At a charge of 0 the defect can capture a hole from the valence-band top, which frees 1.44 eV. Its luminescence isn't settled, since its levels aren't, so these numbers are only for information. The atoms then move, by 2.2 amu^½ Å in mass-weighted distance, and give 1.06 eV to phonons, so the emission peaks at 0.37 eV. Of that relaxation, 0.46 eV is the correction for the cell's size, mostly for the ions' polarisation beyond it. The motion and its forces are only those within the cell. By the forces that set off that motion, the phonons' mean energy is 64 meV, and so the Huang–Rhys factor is 17. That makes the band 0.62 eV wide at half its height in the cold, and 0.67 eV at 300 K. The two states' parabolas cross 0.03 eV up, which is the classical barrier to capture without light. Any error in HSE06's gap passes into these energies.", "At a charge of +3, +1 and −1 at least one starting structure didn't settle, or rearranged the whole cell, and is left out.", "These further numbers aren't settled. A state at a charge of +3 isn't counted, since the whole cell rearranged. If it is counted, then by r²SCAN's own states, at +3, +2, +1 and −1, without the trapped one, (+3/+1) lies 1.35 eV above the valence-band top."], "on_the_method": {"known_error": "This sort of defect wasn't checked systematically, but donors' levels deeper than 0.1 eV were 0.4 eV from measured ones on average, and anion vacancies' 0.6 eV; formation energies were 0.5 eV off for Schottky and Frenkel pairs, nearly all in halides, and a like calculation of neutral oxygen vacancies was 0.8 eV off."}}, "run_times": {"this_property": ["Our DFT code, r²SCAN single point (11 atoms, 72 k-points): 7 s on 4 vCPUs (Intel Xeon).", "Our DFT code, HSE06 single point with band energies (11 atoms, 75 k-points, bands at 2 k-points): 45 s on 16 vCPUs (AMD EPYC).", "Our DFT code, r²SCAN single point with band energies (11 atoms, 147 k-points, bands at 4 k-points): 14 s on 4 vCPUs (Intel Xeon).", "Our DFT code, r²SCAN DFPT Γ-point phonons, permittivity and Born charges with their ground state (11 atoms, 96 k-points, further k-points of its own for the field's response): 40 s on 16 vCPUs (Intel Xeon).", "pydefect, finite-size charge corrections, 20 runs: 2 to 3 s each on 4 vCPUs (Intel Xeon), summing to 41 s.", "Its runs, timed or not, include those on the perfect crystal, and any on an element, but not those behind its hull of competing phases."]}}